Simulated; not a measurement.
{"material": "CoZn₁₃ with Cu on 1 of 2 Co sites and Pb on 10 of 26 Zn sites", "family": "alloyed compounds of solder joints and wire bonds", "design": {"compound": "CoZn13", "pad_additive": "Cu", "pad_percent": 20, "solder_additive": "Pb", "solder_percent": 40}, "method": "r²SCAN with PAW at 550 eV and 0.25 eV of Methfessel–Paxton smearing, on a k-mesh that stands for a block about 54 Å wide (80 Å for cells of up to eight atoms). The cell and atoms are relaxed within their starting symmetry, from a measured structure or a listed one that a learned potential may have relaxed. Additives sit where the learned potential PET-MAD, by relaxing candidates, finds them lowest. The elements and rivals were relaxed beforehand in the same way. Where a crystal has no moments and its bands overlap by under 0.4 eV, its gap is given too, in r²SCAN and HSE06, without spin–orbit coupling.", "check_against_measurements": {"summary": "For plain compounds the change of volume passed its check against diffraction, where differences between two missed by 1.6 percentage points (root mean square, 106 crystals), or 2.1 for those of Fe and Co (19). So did an additive's effect on it in alloys without Fe or Co, missing by 0.8 in 10 series. The heat was compared with calorimetry on 52 crystals, and on 11 additions, whose effects it missed by 3.7 kJ for each mole of atoms, against a bar of 2.5, and the energy above rivals is unchecked.", "properties": {"change of volume": {"bar": "missed, with an error in an additive's effect of 1.01 percentage points in alloys with Fe or Co, the only ones that missed, against a bar of 1 and 1.7 for predicting no change", "least_change_taken_as_resolved": "2.2 percentage points"}, "heat of reaction": {"bar": "missed, with an error in a change of 11 kJ for each mole of atoms, against a bar of 8 and 27 for predicting no change", "least_change_taken_as_resolved": "11.1 kJ/mol of atoms"}}}, "no_result": "The electrons did not reach self-consistency.", "run_times": ["search of arrangements with the learned potential PET-MAD (28 atoms): 455 s on 16 vCPUs (AMD EPYC).", "a step, with no result: 6,449 s on 16 vCPUs (Intel Xeon)."]}